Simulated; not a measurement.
{"formula": "Sr2NiB10", "space_group": "Pbam", "property": "relaxed structure and formation energy", "method": {"name": "r²SCAN", "program": "dft", "known_error": "On alloys and other crystals with few anions or none in our tests, it missed measured formation enthalpies by 0.05 eV per atom and volumes by 1.5% on average. Its competing phases and elements may have used any of our builds. Put on one zero, their energies agreed within 0.13 meV per atom in nine of ten, but about one magnetic run in fifty ended in another state."}, "notes": ["A learned potential took the relaxation's first steps, and DFT finished it. No distortion of lower symmetry was looked for, except any that an order of spins or orbitals brings, so the crystal may be unstable against one.", "The hull is built from a list of measured and predicted phases of these elements, in the same method. Most of those were relaxed by a learned potential and then loosely by DFT, which in a few left the potential's cell as it was.", "In our tests the cohesive energies of 22 transition metals missed by 0.4 eV per atom on average, and a compound carries its elements' errors in proportion.", "The states at the Fermi level are averaged over about 0.1 eV.", "A label such as B1 counts that element's sites, in the structure's order.", "Our list of phases has no other structure of this formula, so none was compared."], "values": {"formation_energy_eV_per_atom": -0.442, "energy_above_hull_meV_per_atom": 60, "cohesive_energy_eV_per_atom": 5.84, "band_gap_eV": 0.0, "states_at_fermi_level_per_eV_per_atom": 0.06, "unenhanced_sommerfeld_coefficient_mJ_per_K2_per_mol_of_atoms": 0.15, "density_g_per_cm3": 4.16, "volume_Å3_per_atom": 10.49, "magnetic_order": "none", "dimensions_of_bonding": 3, "is_polar": false, "nearest_neighbours_Å": {"B–B": 1.72, "Ni–B": 2.1, "Sr–B": 2.92}, "neighbours": {"Sr": "20 B at 2.92 to 3.06 Å and 2 Ni at 3.16 Å", "Ni": "8 B (4 at 2.10, 2 at 2.11 and 2 at 2.17 Å) and 4 Sr at 3.16 Å", "B1": "4 B (1 at 1.72, 1 at 1.74 and 2 at 1.78 Å), 1 Ni at 2.11 Å and 4 Sr (2 at 2.92 and 2 at 3.06 Å)", "B2": "4 B (1 at 1.75, 1 at 1.76 and 2 at 1.79 Å), 1 Ni at 2.17 Å and 4 Sr (2 at 2.95 and 2 at 2.99 Å)", "B3": "5 B at 1.72 to 1.77 Å and 4 Sr (2 at 2.95 and 2 at 3.02 Å)", "B4": "4 B at 1.74 to 1.79 Å, 1 Ni at 2.10 Å and 4 Sr (1 at 2.96, 1 at 2.97 and 2 at 3.01 Å)"}, "shortest_distances_of_other_pairs_Å": {"Sr–Sr": 3.77}, "lowest_mixture_of_other_formulas": [{"formula": "SrB6", "space_group": "Pm-3m", "share_of_atoms": 0.808, "formation_energy_eV_per_atom": -0.527, "structure_is_from": "the Materials Project"}, {"formula": "SrNi2B2", "space_group": "Cmcm", "share_of_atoms": 0.192, "formation_energy_eV_per_atom": -0.393, "structure_is_by_analogy": true}], "energy_above_that_mixture_meV_per_atom": 60}, "structure": {"cell": {"a": 5.687, "b": 11.289, "c": 4.249}, "sites": [["Sr", "4g", 0.1908, 0.3636, 0], ["Ni", "2b", 0, 0, 0.5], ["B", "4h", 0.0295, 0.1866, 0.5], ["B", "4h", 0.1287, 0.5424, 0.5], ["B", "4h", 0.1656, 0.6972, 0.5], ["B", "8i", 0.1956, 0.1119, 0.2045]], "relaxed_in": "r²SCAN", "before_relaxation": {"source": "a calculated one from the Alexandria database", "space_group": "Pbam", "cell": {"a": 5.711, "b": 11.341, "c": 4.25}, "sites": [["Sr", "4g", 0.1915, 0.3637, 0], ["Ni", "2b", 0, 0, 0.5], ["B", "4h", 0.0327, 0.1877, 0.5], ["B", "4h", 0.1269, 0.5426, 0.5], ["B", "4h", 0.1623, 0.6972, 0.5], ["B", "8i", 0.1973, 0.1124, 0.2035]]}}, "notes_on_the_results": {"notes": ["The formation energy is relative to fcc Sr (ferromagnetic in r²SCAN, unlike the real metal; the moments lower that metal by about 8 meV per Sr atom), ferromagnetic fcc Ni and α-rhombohedral B.", "No moments survive from a start with parallel spins.", "It has no gap, as the valence and conduction bands overlap, by at least 0.32 eV."]}, "run_times": {"relaxation_and_ground_state": ["The learned potential PET-OMat, first guess at the structure, which DFT may not use (26 atoms): 12 s on 4 vCPUs (AMD EPYC).", "r²SCAN single point, 2 runs (26 atoms): 16 s (126 k-points, light settings) and 18 s (32 k-points, spin-polarised) on 4 vCPUs (AMD EPYC).", "r²SCAN single point, 2 runs (26 atoms): 9 s (126 k-points, spin-polarised, light settings) and 15 s (324 k-points) on 16 vCPUs (AMD EPYC).", "r²SCAN relaxation (26 atoms, 140 k-points, 6 steps): 14 s on 16 vCPUs (AMD EPYC).", "r²SCAN single point with band energies, 4 runs (26 atoms, 180 k-points): from 9 s (bands at 17 k-points) to 32 s (bands at 490 k-points) on 16 vCPUs (AMD EPYC), summing to 71 s.", "Together these used 32 vCPU-minutes."]}}